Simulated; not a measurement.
{"material": "amorphous SiO₂/largely crystalline HfO₂ with an oxide layer of Pm, at 10.9×10¹⁴ cations/cm²", "family": "thinner and thicker dipole layers between amorphous silica and largely crystalline hafnia", "design": {"dopant": "Pm", "codopant": null, "share": 50, "cations": 12}, "added_cations_1e14_per_cm2": {"Pm": 10.88}, "method": "Learned potentials made this structure. NEP89 quenched the two films, and PET-MAD relaxed them, and then, with every mass set to 25 u, melted the middle of the stack at 5000 K, held it at 3200 K for 4.5 ps, cooled it to 1400 K in 9 ps and then to 100 K, and relaxed it. r²SCAN in our DFT code at 500 eV (PAW, Γ point, dipole correction) then relaxed it for up to 12 steps, towards 0.12 eV/Å. Atoms tagged 0 stayed where the potentials put them, and those tagged 2 moved as one body. The undoped stacks' and crystalline oxides' values were calculated beforehand in our DFT code, with the same PAW files. A threshold shift is the vacuum step of a blank, which is the same stack with a layer of HfO₂, less this stack's. The learned potential is poor for open 4f shells, so it melted La in place of Pm, and only the DFT relaxation tells the two apart. There Pm is trivalent, with its 4f electrons held in the core, so their levels are left out of the gap. The blank's layer has as many cations as this one. What HSE06 adds to the blank is taken from a blank with eight. No cell was tested for whether bonds still join the silica to the hafnia.", "check_against_measurements": "At this dose the method failed its check. With La, Al and Y, mean shifts from the blank were 0.37 V off, where predicting no shift gives 0.29, though the three came out in the measured order. From the stack with no layer, which wasn't the check's zero, they were 0.20 V off. The measured values were interpolated or scaled from other doses, and the other elements and quantities are unchecked at this one. No measured shift was compared for Pm.", "limits": "There is no silicon channel, gate metal or fixed charge, and the layer was put at the interface by hand. The potentials have no explicit long-range electrostatics. PET-MAD's energies favour large dipoles more than r²SCAN's do, so it probably exaggerates differences between layers. The slab's free faces can set its gap. The melt's height is fixed by an assumed volume for each oxide, which the added thickness mostly repeats.", "note": "This is one small glass. Its step scatters from glass to glass by 0.6 to 1.2 V, depending on the layer, so only the mean of many is a prediction. A state's shares are as our DFT code divides it among the atoms, and another division would give other shares.", "caution": "Some of these results are doubtful; see the notes after them.", "zero_of_the_shifts": "The blank only adds HfO₂ to HfO₂, which should shift nothing, yet its vacuum step lies 0.41 ± 0.05 V from that of the stack with no layer, for an unknown cause. So the zero of these shifts is unsure by about that much, and those from the blank were mostly more negative than the measured ones.", "threshold_shift_of_all_cells_V": {"mean": -0.833, "standard_error": 0.078, "cells": 128, "mean_from_the_stack_with_no_layer": -0.423}, "r2SCAN": {"vacuum_step_hafnia_less_silica_eV": 0.218, "slab_gap_eV": 3.5, "highest_filled_state_shares": {"O": 0.95, "Si": 0.0, "Hf": 0.04, "Pm": 0.0}, "lowest_empty_state_shares": {"O": 0.65, "Si": 0.12, "Hf": 0.0, "Pm": 0.23}, "threshold_shift_V": -1.571, "largest_force_left_eV_per_angstrom": 0.083, "dopants": {"Pm": {"effective_coordination_number": 5.18, "oxygen_bond_angstrom": 2.347, "share_of_its_oxygens_on_Si": 0.51, "share_of_its_oxygens_on_Hf": 0.44}}, "Si_O_Si_bridges": 38, "oxygens_on_one_Si": 19, "O_O_bonds": 0}, "structure_from_the_learned_potentials": {"cell_angstrom": [10.5, 10.5, 31.0], "elements": "O O O O Si Si O Si Si Si Si O O Si O O O O Si O O O Si O O O Si Si O Si Si Si Si O O O O Si O O O Si O Si O O O O Si O O O O O O Si Si O Si O O O O O Si O O O O Si O O Hf O O O O O O O O O O O O O O Hf O Hf O Hf O O Hf O O O O O Hf Hf O Hf O O O O O Hf O Hf Hf Hf O Hf O Hf O Hf O O O O O O Hf Hf Hf O Hf O O O Hf Hf Hf O O O O Hf Hf O O O O Pm O O Pm O O Pm O Pm Pm O Pm O Pm O O Pm O O Pm O O Pm Pm O Pm O", "tags": "111001101011111101001001001001000101011101111011100000110100111010100101112111121122211222112212121121212222222112221212121211122212112121121112111111111111111111111111111111", "positions_angstrom": [[1.155, 2.914, 10.135], [9.94, 6.066, 13.215], [0.982, 5.205, 11.118], [1.158, 9.436, 7.346], [10.282, 9.322, 8.152], [6.76, 3.574, 14.523], [0.278, 8.798, 16.951], [3.871, 9.848, 6.66], [2.036, 1.937, 11.023], [7.702, 5.45, 6.612], [4.74, 1.647, 10.554], [4.048, 6.536, 10.922], [2.223, 6.722, 15.345], [0.474, 6.392, 12.039], [4.425, 10.439, 10.893], [1.588, 4.239, 14.053], [6.388, 6.367, 6.412], [0.483, 9.74, 12.454], [8.786, 3.986, 9.005], [4.925, 8.612, 6.49], [10.238, 4.726, 8.87], [4.45, 1.598, 8.982], [5.206, 7.167, 7.173], [9.7, 1.415, 13.489], [5.641, 7.363, 8.738], [8.546, 9.056, 5.572], [3.126, 9.926, 9.793], [4.771, 2.083, 7.468], [7.656, 3.997, 5.877], [1.054, 4.476, 9.691], [1.164, 9.407, 5.734], [3.706, 4.853, 8.068], [9.131, 0.048, 5.975], [4.903, 4.896, 9.2], [3.899, 6.18, 7.133], [8.529, 3.491, 10.467], [9.299, 10.493, 7.605], [1.779, 5.165, 15.409], [8.581, 9.577, 11.471], [7.239, 2.293, 15.525], [9.624, 7.906, 7.692], [10.084, 9.156, 11.192], [2.602, 8.56, 10.422], [0.582, 0.604, 13.418], [3.548, 2.485, 11.262], [0.422, 7.996, 5.326], [2.094, 0.601, 10.127], [3.972, 8.544, 12.661], [5.399, 6.27, 9.982], [3.931, 3.467, 7.237], [6.352, 2.299, 7.336], [4.395, 0.877, 6.425], [0.125, 0.099, 5.269], [2.744, 9.601, 5.476], [6.354, 9.584, 12.896], [8.115, 2.061, 16.942], [9.46, 7.758, 6.056], [10.119, 7.528, 11.217], [7.792, 2.586, 6.683], [8.871, 6.288, 5.836], [0.175, 5.361, 15.889], [8.17, 0.434, 16.997], [6.612, 6.346, 10.999], [8.246, 1.367, 5.693], [4.829, 9.914, 12.599], [8.867, 2.793, 7.894], [1.229, 0.317, 14.847], [2.251, 5.004, 8.767], [7.91, 5.144, 8.217], [3.135, 7.616, 11.646], [3.472, 9.816, 8.248], [0.038, 9.58, 9.712], [2.04, 2.421, 20.359], [5.295, 9.48, 17.348], [1.536, 9.459, 25.728], [5.829, 5.96, 21.847], [7.534, 4.875, 15.134], [3.26, 9.366, 22.082], [5.997, 7.461, 19.825], [6.779, 5.96, 25.731], [0.8, 4.102, 20.018], [3.288, 5.953, 22.021], [1.851, 7.708, 23.912], [9.594, 9.463, 25.679], [9.59, 5.968, 25.686], [8.536, 0.945, 19.98], [0.536, 2.376, 21.809], [5.631, 0.711, 25.3], [4.381, 4.218, 23.719], [8.223, 5.964, 24.209], [3.31, 0.627, 20.28], [4.727, 7.685, 21.521], [4.381, 0.711, 23.714], [7.107, 4.213, 23.916], [7.323, 5.984, 20.305], [7.106, 0.712, 23.915], [0.534, 9.534, 21.872], [4.337, 5.971, 25.677], [5.751, 9.511, 21.494], [0.755, 0.651, 19.89], [5.635, 4.212, 25.303], [4.745, 0.731, 21.658], [7.105, 7.712, 23.918], [4.703, 4.255, 21.612], [1.854, 0.711, 23.912], [9.633, 0.712, 23.725], [9.593, 2.462, 25.68], [6.78, 9.462, 25.731], [1.852, 4.214, 23.906], [2.969, 9.46, 24.195], [4.338, 9.463, 25.668], [9.802, 0.697, 21.581], [1.991, 9.418, 20.471], [0.388, 0.71, 25.306], [9.632, 4.214, 23.726], [5.631, 7.712, 25.304], [9.624, 2.679, 16.719], [0.389, 4.211, 25.307], [8.532, 9.497, 22.012], [0.386, 7.709, 25.31], [8.019, 5.902, 18.196], [1.535, 5.957, 25.73], [2.536, 9.762, 18.261], [1.536, 2.464, 25.723], [8.096, 8.014, 14.84], [3.272, 2.498, 22.035], [7.267, 2.558, 20.216], [2.972, 5.962, 24.198], [8.221, 9.462, 24.208], [4.338, 2.463, 25.668], [9.925, 4.14, 21.676], [6.78, 2.462, 25.727], [4.841, 6.047, 17.17], [2.649, 2.102, 18.338], [8.223, 2.462, 24.206], [9.87, 7.753, 21.621], [2.97, 2.464, 24.193], [8.479, 2.481, 22.055], [0.494, 5.914, 21.796], [9.634, 7.709, 23.725], [8.487, 5.938, 22.061], [1.963, 5.981, 20.378], [4.122, 0.545, 18.261], [4.38, 7.71, 23.716], [3.35, 4.203, 20.065], [2.709, 4.157, 16.271], [1.789, 5.92, 18.35], [6.894, 6.684, 16.545], [5.834, 2.459, 21.735], [4.565, 1.492, 16.508], [0.058, 7.915, 15.07], [3.323, 7.69, 20.029], [1.862, 7.112, 12.502], [7.697, 7.573, 12.574], [0.837, 7.758, 20.129], [8.22, 1.587, 11.612], [4.415, 3.957, 17.917], [6.007, 4.285, 19.92], [10.048, 4.79, 18.117], [1.556, 1.631, 12.533], [3.085, 7.564, 17.488], [5.703, 1.037, 19.556], [7.616, 3.222, 13.196], [3.273, 2.443, 14.598], [5.179, 3.638, 14.483], [8.64, 4.181, 20.106], [7.253, 9.46, 19.668], [7.319, 2.808, 18.104], [6.125, 1.924, 11.141], [9.722, 3.822, 14.292], [6.219, 0.005, 15.541], [4.374, 0.522, 13.638], [0.511, 0.434, 17.481], [8.629, 7.608, 20.078]]}, "structure_after_r2SCAN": {"cell_angstrom": [10.5, 10.5, 31.0], "elements": "O O O O Si Si O Si Si Si Si O O Si O O O O Si O O O Si O O O Si Si O Si Si Si Si O O O O Si O O O Si O Si O O O O Si O O O O O O Si Si O Si O O O O O Si O O O O Si O O Hf O O O O O O O O O O O O O O Hf O Hf O Hf O O Hf O O O O O Hf Hf O Hf O O O O O Hf O Hf Hf Hf O Hf O Hf O Hf O O O O O O Hf Hf Hf O Hf O O O Hf Hf Hf O O O O Hf Hf O O O O Pm O O Pm O O Pm O Pm Pm O Pm O Pm O O Pm O O Pm O O Pm Pm O Pm O", "tags": "111001101011111101001001001001000101011101111011100000110100111010100101112111121122211222112212121121212222222112221212121211122212112121121112111111111111111111111111111111", "positions_angstrom": [[1.166, 3.014, 10.285], [9.824, 5.96, 13.15], [0.844, 5.417, 10.95], [1.158, 9.436, 7.346], [10.282, 9.322, 8.152], [6.691, 3.565, 14.371], [0.037, 8.73, 16.826], [3.871, 9.848, 6.66], [2.106, 1.978, 11.031], [7.702, 5.45, 6.612], [4.771, 1.579, 10.546], [3.937, 6.601, 10.879], [2.199, 6.582, 15.231], [0.32, 6.45, 12.012], [4.35, 10.392, 10.875], [1.495, 4.065, 14.002], [6.388, 6.367, 6.412], [0.444, 9.834, 12.471], [8.786, 3.986, 9.005], [4.925, 8.612, 6.49], [10.256, 4.643, 8.756], [4.45, 1.598, 8.982], [5.206, 7.167, 7.173], [9.797, 1.597, 13.376], [5.641, 7.363, 8.738], [8.546, 9.056, 5.572], [3.049, 9.942, 9.777], [4.771, 2.083, 7.468], [7.656, 3.997, 5.877], [1.03, 4.508, 9.663], [1.164, 9.407, 5.734], [3.706, 4.853, 8.068], [9.131, 0.048, 5.975], [4.882, 4.924, 9.218], [3.899, 6.18, 7.133], [8.56, 3.544, 10.471], [9.299, 10.493, 7.605], [1.774, 5.017, 15.325], [8.518, 9.796, 11.503], [7.231, 2.201, 15.227], [9.624, 7.906, 7.692], [9.998, 9.291, 11.235], [2.463, 8.594, 10.386], [0.625, 0.701, 13.412], [3.63, 2.498, 11.223], [0.422, 7.996, 5.326], [2.07, 0.682, 10.056], [3.77, 8.583, 12.662], [5.33, 6.313, 10.012], [3.931, 3.467, 7.237], [6.352, 2.299, 7.336], [4.395, 0.877, 6.425], [0.125, 0.099, 5.269], [2.744, 9.601, 5.476], [6.219, 9.397, 12.928], [8.086, 1.955, 16.65], [9.46, 7.758, 6.056], [9.906, 7.662, 11.354], [7.792, 2.586, 6.683], [8.871, 6.288, 5.836], [0.146, 5.272, 15.785], [8.224, 0.345, 16.614], [6.514, 6.398, 11.057], [8.246, 1.367, 5.693], [4.735, 9.866, 12.58], [8.867, 2.793, 7.894], [1.255, 0.511, 14.864], [2.251, 5.004, 8.767], [7.91, 5.144, 8.217], [2.986, 7.646, 11.618], [3.472, 9.816, 8.248], [-0.012, 9.568, 9.723], [2.107, 2.203, 20.026], [5.242, 9.206, 16.916], [1.615, 9.219, 25.409], [5.885, 5.735, 21.528], [7.423, 4.823, 15.105], [3.3, 9.111, 21.744], [6.071, 7.284, 19.522], [6.857, 5.721, 25.412], [0.844, 3.866, 19.695], [3.352, 5.717, 21.691], [1.929, 7.469, 23.592], [9.673, 9.224, 25.36], [9.669, 5.728, 25.367], [8.603, 0.72, 19.641], [0.614, 2.154, 21.5], [5.71, 0.471, 24.981], [4.46, 3.978, 23.399], [8.302, 5.724, 23.89], [3.352, 0.38, 19.954], [4.766, 7.447, 21.207], [4.46, 0.471, 23.394], [7.185, 3.973, 23.596], [7.377, 5.772, 19.997], [7.184, 0.472, 23.596], [0.584, 9.334, 21.548], [4.416, 5.731, 25.357], [5.798, 9.262, 21.31], [0.807, 0.454, 19.565], [5.714, 3.973, 24.984], [4.786, 0.498, 21.338], [7.184, 7.473, 23.599], [4.756, 4.031, 21.289], [1.933, 0.471, 23.592], [9.712, 0.472, 23.406], [9.671, 2.222, 25.361], [6.858, 9.223, 25.412], [1.93, 3.975, 23.586], [3.048, 9.22, 23.876], [4.416, 9.224, 25.349], [9.885, 0.499, 21.255], [2.027, 9.195, 20.14], [0.467, 0.471, 24.987], [9.711, 3.975, 23.407], [5.709, 7.472, 24.985], [9.568, 2.674, 16.528], [0.468, 3.972, 24.988], [8.58, 9.289, 21.686], [0.465, 7.47, 24.99], [8.083, 5.725, 17.929], [1.614, 5.717, 25.41], [2.543, 9.519, 17.904], [1.614, 2.224, 25.403], [8.076, 7.846, 14.726], [3.343, 2.266, 21.695], [7.311, 2.309, 19.907], [3.05, 5.722, 23.879], [8.3, 9.223, 23.888], [4.417, 2.223, 25.348], [9.974, 3.902, 21.359], [6.858, 2.222, 25.408], [4.879, 5.814, 16.998], [2.741, 1.874, 18.032], [8.302, 2.222, 23.887], [9.955, 7.514, 21.319], [3.049, 2.224, 23.874], [8.545, 2.244, 21.729], [0.557, 5.664, 21.476], [9.712, 7.469, 23.406], [8.554, 5.683, 21.738], [2.009, 5.742, 20.054], [4.149, 0.28, 17.957], [4.459, 7.471, 23.396], [3.415, 3.98, 19.706], [2.747, 4.024, 16.156], [1.697, 5.796, 18.055], [6.842, 6.632, 16.447], [5.892, 2.22, 21.41], [4.664, 1.385, 16.318], [-0.062, 7.577, 15.109], [3.383, 7.447, 19.674], [1.706, 7.158, 12.484], [7.678, 7.655, 12.507], [0.904, 7.528, 19.874], [8.245, 1.731, 11.648], [4.567, 3.686, 17.665], [6.048, 4.057, 19.614], [10.06, 4.627, 17.925], [1.728, 1.579, 12.541], [3.185, 7.315, 17.272], [5.762, 0.688, 19.29], [7.614, 3.366, 13.049], [3.254, 2.354, 14.567], [5.114, 3.551, 14.287], [8.681, 3.934, 19.777], [7.34, 9.239, 19.67], [7.182, 2.586, 17.807], [6.184, 1.669, 11.111], [9.631, 3.816, 14.273], [6.239, -0.085, 15.333], [4.397, 0.539, 13.575], [0.496, 0.273, 17.239], [8.697, 7.392, 19.805]]}, "notes_on_the_results": {"known_limit": "Where our DFT code holds a lanthanide's 4f shell in the core, it uses pslibrary's PAW files with an added f projector. That projector was set by agreement with VASP, so a repeat in VASP isn't wholly independent. "}, "run_times": ["melt and quench of 2 cells with the learned potential PET-MAD, 64 runs (174 atoms): 4,081 to 6,000 s each on 4 vCPUs (AMD EPYC).", "r²SCAN relaxation in our DFT code, 128 runs (174 atoms): 169 to 997 s each on 16 vCPUs (AMD EPYC, Intel Xeon).", "HSE06 single point in our DFT code, 4 runs (174 atoms): 548 to 1,548 s each on 16 vCPUs (AMD EPYC, Intel Xeon)."]}